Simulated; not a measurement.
{"formula": "Rb3IO5", "space_group": "Cmcm", "property": "band gap under pressure", "method": {"name": "r²SCAN, from cells of slightly less and more volume with the shape and atoms relaxed, at 0 K", "program": "dft", "known_error": "In our tests of r²SCAN on nine mostly stiff crystals without moments, the gap's dE/d ln V was on average 1.0 eV from the measured one and its dE/dP 7 meV per GPa, though a soft crystal's error per GPa can be many times that."}, "notes": ["The slopes leave out spin–orbit coupling, which can change them.", "The remaining notes are on the crystal's structure and ground state.", "The gap in r²SCAN is typically 20 to 30% too narrow, by our tests."], "caution": "Some of these results are doubtful; see the notes after them.", "structure": {"cell": {"a": 9.315, "b": 8.506, "c": 8.828}, "sites": [["Rb", "4c", 0, 0.197, 0.25], ["Rb", "8e", 0.2679, 0, 0], ["I", "4c", 0, 0.7369, 0.25], ["O", "4c", 0, 0.5216, 0.25], ["O", "8f", 0, 0.1639, 0.566], ["O", "8g", 0.1999, 0.741, 0.25]], "relaxed_in": "r²SCAN", "starting_structure": "a calculated one from the Materials Cloud three-dimensional crystals database, as copied in the data set Massive Atomic Diversity"}, "values": {"gap_slope_with_pressure_meV_per_GPa": 32.8, "gap_slope_with_log_volume_eV": -0.99, "least_direct_gap_slope_with_log_volume_eV": -0.99, "hydrostatic_bulk_modulus_GPa": 30.3}, "ground_state": {"method": "r²SCAN", "program": "dft", "energy_above_hull_meV_per_atom": 0, "band_gap_eV": 2.7, "band_gap_with_spin_orbit_eV": 2.71, "magnetic_order": "none"}, "notes_on_the_results": {"notes": ["With 2% less and more volume (steps of 0.02 in ln V), and the shape and atoms relaxed, the pressure changes by +0.64 and −0.57 GPa, which is a bulk modulus of 30.3 GPa. Each 1% of volume changes a by 0.26%, b by 0.64% and c by 0.10%.", "The r²SCAN gap changes by +17 meV when squeezed and by −22 meV when stretched, so dE/d ln V is −0.99 eV and dE/dP is 32.8 meV per GPa.", "The gap stays direct, so the least direct gap has nearly the same slope.", "In this method a strain lowers the structure's energy, so it is mechanically unstable, and these results are for it with its symmetry kept.", "A slope of under 1 eV in the volume is within the method's error, so even its sign is unsure."]}, "run_times": {"this_property": ["r²SCAN relaxation in a fixed cell, 8 runs (18 atoms, 108 k-points): from 12 s (3 steps) to 23 s (5 steps) on 16 vCPUs (AMD EPYC), summing to 2.5 min.", "r²SCAN single point with band energies, 3 runs (18 atoms, 32 k-points): from 7 s (bands at 39 k-points) to 8 s (bands at 36 k-points) on 16 vCPUs (AMD EPYC), summing to 23 s.", "Together these used 46 vCPU-minutes."]}}